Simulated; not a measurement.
{"formula": "GdThTe4", "space_group": "Imm2", "property": "relaxed structure and formation energy", "method": {"name": "r²SCAN+rVV10", "program": "our DFT code"}, "notes": ["A learned potential took the relaxation's first steps, and DFT finished it. No distortion of lower symmetry was looked for, except any that an order of spins or orbitals brings, so the crystal may be unstable against one.", "The values with spin–orbit coupling rest on a further run, with no atom moved and the spins started along c. All the others leave it out. In our tests on ThN and ThTe, the coupling raised the formation energy by 0.01 eV per atom in our DFT code, but by 0.06 and 0.03 in VASP.", "The hull is built from a list of measured and predicted phases of these elements, in the same method. Most of those were relaxed by a learned potential and then loosely by DFT, which in a few left the potential's cell as it was.", "In our tests the cohesive energies of Th to Cm missed by up to 1 eV per atom.", "The states at the Fermi level are averaged over about 0.1 eV.", "A label such as Te1 counts that element's sites, in the structure's order.", "The formation energy is relative to ferromagnetic hcp Gd, fcc Th and trigonal Te.", "Our list of phases has no other structure of this formula, so none was compared.", "Thorium has no stable isotope, so this crystal is radioactive."], "caution": "Some of these results are doubtful; see the notes after them.", "structure": {"cell": {"a": 4.289, "b": 6.204, "c": 14.267}, "sites": [["Gd", "2a", 0, 0, 0], ["Th", "2a", 0, 0, 0.2764], ["Te", "2b", 0, 0.5, 0.3451], ["Te", "2b", 0, 0.5, 0.9358], ["Te", "4d", 0, 0.2514, 0.6395]], "relaxed_in": "r²SCAN+rVV10", "before_relaxation": {"source": "a guess, made by putting other elements into another crystal's structure, and relaxing or resizing it with learned potentials", "space_group": "Imm2", "cell": {"a": 4.32, "b": 6.21, "c": 14.436}, "sites": [["Gd", "2a", 0, 0, 0], ["Th", "2a", 0, 0, 0.2757], ["Te", "2b", 0, 0.5, 0.3468], ["Te", "2b", 0, 0.5, 0.9338], ["Te", "4d", 0, 0.2518, 0.6402]]}}, "values": {"formation_energy_eV_per_atom": -1.446, "energy_above_hull_meV_per_atom": 0, "cohesive_energy_eV_per_atom": 4.89, "band_gap_eV": 0.0, "states_at_fermi_level_per_eV_per_atom": 0.18, "unenhanced_sommerfeld_coefficient_mJ_per_K2_per_mol_of_atoms": 0.42, "density_g_per_cm3": 7.87, "volume_Å3_per_atom": 31.64, "magnetic_order": "antiferromagnetic", "kind_of_order_is_decided_in_this_method": false, "net_moment_μB_per_formula_unit": 0.0, "formation_energy_with_spin_orbit_eV_per_atom": -1.44, "band_gap_with_spin_orbit_eV": 0.0, "states_at_fermi_level_with_spin_orbit_per_eV_per_atom": 0.19, "dimensions_of_bonding": 3, "is_polar": true, "nearest_neighbours_Å": {"Gd–Te": 3.08, "Te–Te": 3.08, "Th–Te": 3.13}, "neighbours": {"Gd": "8 Te (2 at 3.08, 2 at 3.23 and 4 at 3.31 Å)", "Th": "8 Te (2 at 3.13, 2 at 3.25 and 4 at 3.28 Å)", "Te1": "2 Gd at 3.08 Å and 2 Th at 3.25 Å", "Te2": "2 Th at 3.13 Å and 2 Gd at 3.23 Å", "Te3": "2 Te at 3.08 and 3.12 Å, 2 Th at 3.28 Å and 2 Gd at 3.31 Å"}, "shortest_distances_of_other_pairs_Å": {"Gd–Th": 3.94}, "lowest_mixture_of_other_formulas": [{"formula": "Th2Te5", "space_group": "C2/m", "share_of_atoms": 0.583, "formation_energy_eV_per_atom": -1.272, "structure_is_by_analogy": true}, {"formula": "Gd2Te3", "space_group": "Pnma", "share_of_atoms": 0.417, "formation_energy_eV_per_atom": -1.648, "structure_is_from": "the Materials Project"}], "energy_above_that_mixture_meV_per_atom": -17}, "notes_on_the_results": {"notes": ["Through its 8 Te, Gd shares faces with 2 Gd and 1 Th, edges with 6 Th, and corners with 2 Gd. Through its 8 Te, Th shares faces with 1 Gd and 2 Th, edges with 6 Gd, and corners with 2 Th.", "The relaxed crystal is itself among the listed phases, one built by analogy with a form of TbUTe₄.", "The magnetic order is undecided, since the lowest states are too close to rank with confidence.", "Its electrons could fill whole bands, but these overlap the next by at least 0.92 eV.", "r²SCAN+rVV10 can choose the wrong magnetic order in a metal."], "on_the_method": {"known_error": "On compounds with a large volume per atom in our tests, it missed measured formation enthalpies by 0.06 eV per atom and volumes by 1.7% on average. Its competing phases and elements may have used any of our builds. Put on one zero, their energies agreed within 0.13 meV per atom in nine of ten, but about one magnetic run in fifty ended in another state."}}, "run_times": {"relaxation_and_ground_state": ["The learned potential PET-OMat, first guess at the structure, which DFT may not use (6 atoms): 9 s on 4 vCPUs (Intel Xeon).", "Our DFT code, r²SCAN+rVV10 single point, 5 runs (6 atoms, spin-polarised): from 17 s to 41 s (both of those: 240 k-points, light settings) on 4 vCPUs (Intel Xeon), summing to 2.5 min.", "Our DFT code, r²SCAN+rVV10 single point, 12 runs (spin-polarised): from 15 s (6 atoms, 384 k-points, light settings) to 3.1 min (24 atoms, 144 k-points) on 16 vCPUs, summing to 12 min.", "Our DFT code, r²SCAN+rVV10 relaxation, 4 runs (spin-polarised): from 36 s (6 atoms, 240 k-points, 5 steps) to 2.4 min (12 atoms, 288 k-points, 4 steps) on 16 vCPUs, summing to 5.5 min.", "Our DFT code, r²SCAN+rVV10 single point with band energies (24 atoms, 144 k-points, bands at 114 k-points, spin-polarised): 5.2 min on 16 vCPUs (Intel Xeon).", "Our DFT code, r²SCAN+rVV10 single point with density of states (24 atoms, 40 k-points, 320-point k-mesh for the density of states, spin-polarised): 2.7 min on 16 vCPUs (Intel Xeon).", "Our DFT code, r²SCAN+rVV10+SOC single point with density of states (24 atoms, 40 k-points, 320-point k-mesh for the density of states): 12 min on 16 vCPUs (Intel Xeon).", "Together these used 10 vCPU-hours."]}}